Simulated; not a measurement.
{"formula": "Sr2PtIn6", "space_group": "P-3m1", "property": "orbital make-up of the electronic states", "method": {"name": "r²SCAN, with Löwdin's projections of the states", "program": "our DFT code", "known_error": "In our tests on 61 crystals, our DFT code and VASP agreed within 0.05 eV on a centre and 1 point on a share nine times in ten, but another choice of orbitals often changes a share by 10 to 60% of itself, and typically moves a centre by 0.1 eV, or by 0.3 for an early metal's d and 0.7 for a metal's p."}, "notes": ["Our DFT code projects the states on free atoms' orbitals, made orthogonal by Löwdin's method, and our own script averages over energy, so counts and shares are approximate.", "A shell's centre is the mean energy of the middle 80% of its filled states, over all its element's atoms, and its marks are the means around their 10% and 90% points. Its count includes its share of the bonds, so a formally empty shell has one too.", "Energies are from the Fermi level, and states are counted down to −12 eV, or −17 for In 5s and In 5p. A shell may have gaps between its marks, so its centre is a mean and needn't be a level. Weight in a distant band can pull a mark far out, and the centre too.", "Densities of states are of both spins, and are converged to about 5%, except beside narrow peaks and in dips. Those at the Fermi level are averaged over about 0.1 eV, so beside a steep edge they take in its tail.", "The rest of the states lies in shells that aren't named, such as most elements' outer s, or in no orbital, as between the atoms. Most metals' empty p shells aren't projected on, so their neighbours' counts and shares take in part of that weight.", "The empty d shell of Sr is projected on for the shares, and not for the counts.", "The d shell of Sr is wide enough to take in part of the neighbours' states, so its weight at the Fermi level can be too high.", "These states are calculated without spin–orbit coupling, which would split In 5p and Pt 5d."], "structure": {"cell": {"a": 6.587, "c": 6.276}, "sites": [["Sr", "2d", "1/3", "2/3", 0.1617], ["Pt", "1a", 0, 0, 0], ["In", "6i", 0.1715, 0.8285, 0.6873]], "relaxed_in": "r²SCAN", "starting_structure": "a calculated one from the Alexandria database"}, "values": {"filled_shells": {"Pt 5d": {"electrons_per_atom": 9.1, "centre_eV": -3.17, "lower_mark_eV": -4.5, "upper_mark_eV": -1.8}, "In 5s": {"electrons_per_atom": 1.3, "centre_eV": -5.38, "lower_mark_eV": -8.3, "upper_mark_eV": -1.7}, "In 5p": {"electrons_per_atom": 2.2, "centre_eV": -2.74, "lower_mark_eV": -6.8, "upper_mark_eV": -0.5}}, "states_at_the_fermi_level_per_eV_per_atom": 0.46, "mean_states_per_eV_per_atom_in_ranges_from_the_fermi_level": {"−1.5 to 0 eV": 0.49, "−0.3 to 0 eV": 0.52, "0 to 0.3 eV": 0.5, "0 to 1.5 eV": 0.39}, "shares_at_the_fermi_level_percent": {"In 5p": 54, "Sr 4d": 22, "In 5s": 11, "Pt 5d": 9, "the rest": 4}, "states_at_the_fermi_level_per_eV_per_atom_of_its_element": {"Sr 4d": 0.46, "Pt 5d": 0.36, "In 5s": 0.078, "In 5p": 0.38}}, "ground_state": {"method": "r²SCAN", "program": "our DFT code", "energy_above_hull_meV_per_atom": 90, "magnetic_order": "none"}, "notes_on_the_results": {"notes": ["Within 1.5 eV of the Fermi level the density of states, per eV and atom and averaged over about 0.1 eV, is highest (0.56) at −0.80 eV. Within 1.5 eV of the Fermi level it is lowest (0.23) at +0.90 eV."]}, "run_times": {"this_property": ["Our DFT code, r²SCAN single point with density of states, 2 runs (9 atoms, 6×6×6 k-mesh, 1,584-point k-mesh for the density of states): 28 to 32 s each on 16 vCPUs (Intel Xeon).", "Of these, the runs added for the analysis of the shells (methods run: r²SCAN) used 8.5 vCPU-minutes.", "Of these, the runs added for the analysis of the Fermi level (methods run: r²SCAN) used 7.5 vCPU-minutes.", "A calculation may also rest on runs that weren't added for it."]}}